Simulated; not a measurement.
{"formula": "HfZr3S8", "space_group": "R-3m", "property": "electric field gradients and quadrupole couplings", "method": {"name": "r²SCAN+rVV10", "program": "dft", "known_error": "In our tests on 74 crystals, 83 quadrupole couplings of various elements lay typically 10% from the measured ones, and within 25% four times in five, though small ones can be far off."}, "notes": ["The gradients are for atoms at rest. Vzz is the tensor's principal value of largest size. A coupling is the size of eQVzz/h, for the isotope's tabulated quadrupole moment Q (Stone, IAEA, INDC(NDS)-0833, 2021). A site's number counts its element's sites in the structure's order.", "Spin–orbit coupling is left out, which can move the gradients at and beside Hf. In our tests it moved some heavy elements' by next to nothing, and Bi's in Bi₂Se₃ by over half.", "The remaining notes are on the crystal's structure and ground state.", "The gap in r²SCAN+rVV10 is typically 20 to 30% too narrow, by our tests."], "caution": "Some of these results are doubtful; see the notes after them.", "structure": {"cell": {"a": 7.334, "c": 18.008}, "sites": [["Hf", "3a", 0, 0, 0], ["Zr", "9e", 0.5, 0, 0], ["S", "6c", 0, 0, 0.2533], ["S", "18h", 0.1653, 0.8347, 0.0798]], "relaxed_in": "r²SCAN+rVV10", "starting_structure": "a calculated one from the Alexandria database"}, "values": {"sites": {"Hf": {"Vzz_1e21_V_per_m2": -1.41, "asymmetry": 0.0, "isotope": "177Hf", "quadrupole_coupling_size_MHz": 115, "highest_NQR_line_MHz": 24.5}, "Zr": {"Vzz_1e21_V_per_m2": -0.5, "asymmetry": 0.75, "isotope": "91Zr", "quadrupole_coupling_size_MHz": 2.13, "highest_NQR_line_MHz": 0.588}, "S1": {"Vzz_1e21_V_per_m2": -0.051, "asymmetry": 0.0, "Vzz_axis": "along c", "isotope": "33S", "quadrupole_coupling_size_MHz": 0.085, "highest_NQR_line_MHz": 0.043}, "S2": {"Vzz_1e21_V_per_m2": 0.4, "asymmetry": 0.88, "Vzz_axis": "at right angles to c", "isotope": "33S", "quadrupole_coupling_size_MHz": 0.663, "highest_NQR_line_MHz": 0.372}}}, "ground_state": {"method": "r²SCAN+rVV10", "program": "dft", "energy_above_hull_meV_per_atom": 8, "magnetic_order": "none"}, "notes_on_the_results": {"notes": ["By Löwdin's projections, S1's p orbital along the axis of Vzz holds 1.56 electrons, and the two across it 1.54 each on average; S2's p orbital along the axis of Vzz holds 1.54 electrons, and the two across it 1.55 each on average. These counts move charge from anions to cations, so they compare only between sites with like neighbours, and to about 0.03 electron. In our tests an imbalance of under 0.2 electron followed the gradient poorly.", "Where the asymmetry is near 1, Vzz's sign and axis say little.", "The remaining notes are on the crystal's structure and ground state.", "The crystal's relaxation began in space group C2/m with 12 atoms in the primitive cell, and ended within 0.03 Å of the higher symmetry of space group R-3m."]}, "run_times": {"this_property": ["r²SCAN+rVV10 single point with electric field gradients (12 atoms, 5×5×5 k-mesh): 9 s on 16 vCPUs (AMD EPYC).", "r²SCAN+rVV10 single point (12 atoms, 5×5×5 k-mesh): 14 s on 16 vCPUs (AMD EPYC).", "Together these used 6.1 vCPU-minutes."]}}